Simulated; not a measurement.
{"material": "amorphous Si₇₈B₂₂ oxynitride with 43% N", "nominal_atomic_percent": {"B": 8.61, "N": 26.17, "O": 34.7, "Si": 30.52}, "how_its_cells_were_made": "The learned potential PET-MAD-S 1.6 cooled 6 melts of about 100 atoms (starting temperature 3700 to 4500 K) at 100 to 120 K/ps, with its pressure corrected to DFT's, to 45% of their starting temperature, and then to 300 K in a few ps. VASP, in r²SCAN+rVV10 without spin, then relaxed each glass's atoms and volume at 0 K. Springs kept the hot anions from pairing. So fast a quench leaves more disorder than a real glass has, and the composition may really crystallise or unmix.", "caution": "Some of these results are doubtful; see the notes after them.", "cell": "Number 3 of 6. One cell's values scatter about the glass's.", "atoms_in_the_cell": {"B": 9, "N": 27, "O": 35, "Si": 31}, "structure": {"method": "A learned potential's quench, last relaxed in r²SCAN+rVV10 by our DFT code.", "cubic_cell_side_angstrom": 11.123, "positions_angstrom": {"B": [[8.84, 2.35, 4.95], [9.91, 8.63, 0.36], [0.84, 9.1, 4.14], [1.98, 3.47, 3.48], [9.78, 9.22, 3.69], [9.87, 0.73, 0.31], [8.64, 7.09, 4.49], [2.66, 9.85, 9.02], [6.45, 5.77, 0.24]], "N": [[5.74, 5.3, 10.44], [4.06, 3.81, 8.88], [8.59, 0.22, 10.99], [3.84, 9.85, 8.58], [7.43, 4.39, 3.5], [6.66, 1.9, 1.54], [10.06, 1.72, 4.64], [7.36, 6.21, 1.18], [1.64, 6.66, 1.57], [7.32, 7.11, 3.85], [11.11, 8.94, 3.06], [5.02, 3.05, 2.87], [1.99, 1.94, 9.03], [1.48, 0.85, 6.0], [2.74, 4.68, 3.7], [10.03, 7.4, 1.18], [1.57, 9.34, 5.17], [8.37, 3.29, 5.89], [9.57, 1.46, 1.61], [8.98, 10.44, 3.64], [5.14, 8.94, 3.42], [11.05, 0.94, 10.6], [8.66, 8.5, 10.76], [3.83, 2.26, 0.27], [6.24, 10.15, 10.16], [4.31, 0.34, 2.27], [3.5, 4.77, 1.19]], "O": [[4.37, 4.69, 6.21], [10.88, 9.6, 0.34], [2.18, 2.72, 2.34], [2.76, 9.33, 2.28], [2.01, 11.11, 0.67], [1.79, 0.3, 3.4], [5.16, 7.27, 5.61], [6.14, 10.92, 7.54], [1.04, 3.11, 4.35], [5.0, 6.26, 8.09], [0.56, 2.85, 6.88], [10.49, 3.37, 9.53], [0.41, 6.39, 3.61], [4.15, 7.43, 1.2], [8.5, 10.14, 8.56], [3.19, 6.22, 10.12], [3.4, 2.35, 6.78], [3.85, 10.88, 4.89], [4.73, 1.16, 9.16], [8.15, 4.12, 8.49], [9.38, 8.21, 4.53], [9.12, 5.57, 10.41], [6.03, 2.94, 7.19], [6.37, 0.12, 4.1], [1.43, 9.87, 9.51], [7.0, 9.12, 5.38], [1.34, 3.41, 11.1], [8.09, 1.59, 8.09], [7.99, 1.95, 3.79], [9.07, 5.92, 5.03], [8.27, 3.06, 10.91], [5.26, 5.76, 2.94], [8.25, 0.11, 6.07], [6.84, 5.43, 6.21], [3.1, 7.23, 3.71]], "Si": [[2.67, 10.93, 2.12], [6.08, 8.08, 4.56], [7.86, 9.98, 10.1], [8.72, 6.83, 0.25], [6.88, 5.88, 2.8], [4.92, 10.65, 3.68], [4.45, 5.41, 9.39], [9.03, 4.03, 9.84], [1.91, 1.94, 7.3], [3.06, 6.34, 0.62], [5.26, 10.7, 8.95], [9.39, 0.96, 3.2], [0.61, 2.42, 10.01], [5.33, 5.97, 6.54], [4.9, 1.79, 1.57], [7.63, 2.99, 7.45], [3.83, 8.19, 2.62], [7.91, 4.78, 5.17], [0.43, 2.09, 5.42], [0.81, 10.64, 10.81], [8.04, 1.66, 0.61], [7.72, 0.07, 7.62], [7.64, 10.48, 4.8], [0.21, 7.35, 2.24], [6.75, 2.9, 2.97], [2.64, 3.33, 0.9], [2.22, 10.87, 4.94], [4.49, 3.44, 7.25], [1.99, 6.13, 3.27], [3.69, 2.26, 9.65], [4.2, 4.55, 2.75]]}}, "density": {"method": "The volume that VASP's r²SCAN+rVV10 gave after the learned potential's quench.", "known_error": "It was 4% from the measured density (root mean square) in 45 oxide glasses and dense films.", "g_per_cm3": 2.3}, "thermal_conductivity": {"method": "Calculated by the harmonic theory of Allen and Feldman, in r²SCAN+rVV10 without spin, by our plane-wave PAW DFT code. That relaxed the cell's atoms again at its volume, to 0.003 eV/Å, and found its force constants by perturbation theory, at 500 eV and Γ. They were interpolated to 4×4×4 wavevectors, with the long-ranged forces of the Born charges. A mode's diffusivity sums its couplings to the others by the heat flux, and we gave that sum's delta function a Gaussian's standard deviation of 1.7 meV, which is four spacings of the lower half of the modes. The modes have Bose–Einstein statistics, and the structure is frozen at every temperature. Anharmonicity, the long free paths of sound waves, any electrons' heat and a film's interfaces are left out.", "known_error": "It usually reads low, and it failed its check on films. For about 55 bulk oxide glasses at room temperature, it gave a median 0.8 of the measured value, and 0.65 to 1.1 for eight in ten. About a quarter of those were measured as diffusivities, which we multiplied by our own heat capacities. For 19 oxide and nitride films the median was 0.8 too, but that range was 0.5 to 1.6, and it predicted the changes between one laboratory's films no better than assuming none. In–Zn and In–Ga–Zn oxides read 0.45 to 0.75, and no oxide of Hf or Zr could be checked. Other temperatures are nearly unchecked, and the cold values can be much lower still, as Si₃N₄'s was at 100 K.", "at_300_k_w_per_m_k": 0.913, "along_x_y_and_z_at_300_k_w_per_m_k": [0.97, 0.931, 0.838], "by_temperature_w_per_m_k": {"100 K": 0.378, "150 K": 0.572, "200 K": 0.718, "250 K": 0.828, "300 K": 0.913, "400 K": 1.03, "500 K": 1.1, "600 K": 1.15}}, "dielectric_response": {"method": "Perturbation theory in r²SCAN+rVV10 by our DFT code, on a shifted 2×2×2 mesh, with the ions' part from the harmonic modes at Γ. One soft mode can dominate that part in a cell.", "known_error": "These weren't themselves checked against measurements. In 356 oxide cells both constants were a median 2% above those of a method in VASP, whose static constant erred by about 25% against measured oxides. That one was 1.6 to 1.8 times too high for five of nine films with much La or Zr, and only 0.4 to 0.6 of the four highest measured constants, those of Nb₂O₅, SrTa₂O₆, LaLuO₃ and a bismuth borate.", "electronic_dielectric_constant": 2.68, "static_dielectric_constant": 4.77, "mean_born_charges_e": {"B": 1.85, "N": -2.01, "O": -1.73, "Si": 3.17}}, "notes_on_the_results": {"caution": ["In this cell, as last relaxed in r²SCAN+rVV10 by our DFT code, boron has only two neighbours within 2 Å at 3 of 9 sites. The learned potential's fast quench often leaves such atoms, which a real glass needn't have. In r²SCAN+rVV10, cells with them typically have a harmonic mode at 1,800 to 2,100 cm⁻¹, which cells without them lack."]}, "run_times": ["r²SCAN+rVV10 relaxation, perturbation theory with a field and Allen–Feldman sums in our DFT code (102 atoms): 413 s on 16 vCPUs (AMD EPYC)."]}